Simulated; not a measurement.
{"formula": "HfOsAs", "space_group": "P-62m", "property": "electric field gradients and quadrupole couplings", "method": {"name": "r²SCAN", "program": "dft", "known_error": "These runs use's own PAW data, which differ from the ground state's."}, "notes": ["The gradients are for atoms at rest. Vzz is the tensor's principal value of largest size. A coupling is the size of eQVzz/h, for the isotope's tabulated quadrupole moment Q (Stone, IAEA, INDC(NDS)-0833, 2021). A site's number counts its element's sites in the structure's order.", "Spin–orbit coupling is left out, which can move the gradients at and beside Hf and Os. In our tests it moved some heavy elements' by next to nothing, and Bi's in Bi₂Se₃ by over half.", "We haven't compared a gradient at Os with measurement, so the known error doesn't cover it."], "caution": "Some of these results are doubtful; see the notes after them.", "structure": {"cell": {"a": 6.534, "c": 3.956}, "sites": [["Hf", "3f", 0.4207, 0, 0], ["Os", "3g", 0.7534, 0, 0.5], ["As", "1a", 0, 0, 0], ["As", "2d", "1/3", "2/3", 0.5]], "relaxed_in": "r²SCAN", "starting_structure": "a calculated one from the Materials Project"}, "values": {"sites": {"Hf": {"Vzz_1e21_V_per_m2": -12.0, "asymmetry": 0.56, "isotope": "177Hf", "quadrupole_coupling_size_MHz": 980, "highest_NQR_line_MHz": 203}, "Os": {"Vzz_1e21_V_per_m2": 2.41, "asymmetry": 0.76, "Vzz_axis": "at right angles to c", "isotope": "189Os", "quadrupole_coupling_size_MHz": 50.1, "highest_NQR_line_MHz": 27.4}, "As1": {"Vzz_1e21_V_per_m2": -1.84, "asymmetry": 0.0, "isotope": "75As", "quadrupole_coupling_size_MHz": 13.9, "highest_NQR_line_MHz": 6.93}, "As2": {"Vzz_1e21_V_per_m2": -1.79, "asymmetry": 0.0, "isotope": "75As", "quadrupole_coupling_size_MHz": 13.5, "highest_NQR_line_MHz": 6.74}}}, "ground_state": {"method": "r²SCAN", "program": "dft", "energy_above_hull_meV_per_atom": 147, "magnetic_order": "none"}, "notes_on_the_results": {"notes": ["At Os, a coarser mesh of k-points changes the gradient by 8%.", "By Löwdin's projections in the DFT code, Os's d orbitals hold 7.23 electrons, and dxy + dx²−y² − (dxz + dyz)/2 − dz² is +0.20, with z along the axis of Vzz. These counts move charge from anions to cations, so they compare only between sites with like neighbours, and to about 0.03 electron. A positive imbalance makes Vzz more positive, but uneven p orbitals, which aren't counted, often outweigh it.", "At Hf, As1 and As2, a coarser mesh of k-points may change the gradient by up to a quarter, or by 0.04 × 10²¹ V/m² where it is small."]}, "run_times": {"this_property": ["r²SCAN single point with electric field gradients (9 atoms, 3,549 k-points): 3.2 min on 4 vCPUs (Intel Xeon).", "r²SCAN single point with electric field gradients on a coarser k-mesh as a check (9 atoms, 1,600 k-points): 2.1 min on 4 vCPUs (Intel Xeon).", "r²SCAN single point (9 atoms, 832 k-points): 46 s on 4 vCPUs (AMD EPYC).", "Together these used 24 vCPU-minutes."]}}